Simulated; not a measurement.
{"formula": "AgTcH2F8", "space_group": "P-1", "property": "refractive index and optical absorption", "method": {"name": "r²SCAN+rVV10 by independent particles, moved to HSE06's gap, without excitons, local fields, phonons or spin–orbit coupling", "program": "dft", "known_error": "We have no test on magnets, and in our tests on 54 other crystals with direct gaps over 1.2 eV, it missed the refractive index measured below the gap by 3% on average."}, "notes": ["The onsets share the error of HSE06's gap. In our one test on a magnet of a 4d or 5d metal HSE06's gap was about 2 eV wider than the measured one, and in 44 magnetic insulators of 3d metals it missed by 0.7 eV on average.", "Coordinates of k are in the reciprocal axes of the conventional cell.", "The remaining notes are on the crystal's structure and ground state.", "Without a U, the gap in r²SCAN+rVV10 of a compound with moments on an open d shell can be several times too narrow.", "r²SCAN+rVV10 can choose the wrong magnetic order, or give one to a crystal that really has none."], "caution": "Some of these results are doubtful; see the notes after them.", "structure": {"cell": {"a": 4.628, "b": 4.744, "c": 7.135, "alpha": 93.92, "beta": 93.79, "gamma": 107.94}, "sites": [["Ag", "1a", 0, 0, 0], ["Tc", "1b", 0, 0, 0.5], ["H", "2i", 0.3119, 0.5515, 0.8337], ["F", "2i", 0.2161, 0.2173, 0.318], ["F", "2i", 0.2449, 0.76, 0.4989], ["F", "2i", 0.251, 0.2507, 0.7134], ["F", "2i", 0.3384, 0.7024, 0.9354]], "relaxed_in": "r²SCAN+rVV10", "starting_structure": "a calculated one from the Alexandria database"}, "values": {"refractive_index_at_long_wavelengths": 1.68, "electronic_permittivity": 2.83, "refractive_index_at_589_nm": 2.24, "refractive_index_at_589_nm_by_polarisation": {"at 22° from c": 1.75, "at 37° from a": 2.28, "at 17° from b": 2.62}, "birefringence_at_long_wavelengths": 0.143, "birefringence_at_589_nm": 0.876, "abbe_number": null, "onset_of_direct_absorption_at_1_per_μm_eV": 2.08, "onset_above_band_gap_eV": 0.37, "onset_of_direct_absorption_at_10_per_μm_eV": 2.13, "direct_absorption_at_589_nm_per_μm": 3.5, "efficiency_of_an_ideal_solar_cell_0.5_μm_thick_by_direct_absorption_percent": 14.4}, "ground_state": {"method": "r²SCAN+rVV10", "program": "dft", "energy_above_hull_meV_per_atom": 38, "magnetic_order": "ferromagnetic", "kind_of_order_is_decided_in_this_method": false}, "notes_on_the_results": {"notes": ["Every transition is moved up by 1.45 eV, which makes the least direct gap 1.77 eV, as in HSE06. The band gap in HSE06 is 1.72 eV, and without phonons nothing is absorbed between the two.", "The transition across r²SCAN+rVV10's least direct gap, at the zone-boundary point k = (0.5, 0, 0), is forbidden or nearly so: its Kane energy 2|p|²/m is under 0.01 eV. No transition at that point up to 3.0 eV higher has a mean Kane energy of 1 eV.", "Direct absorption that is under 1 per μm, but can still matter in a thick piece, begins at the least direct gap of 1.77 eV.", "Some polarisation reaches 1 per μm at 1.89 eV, and at 2.09 eV all of them do, a spread of 0.20 eV. The first polarisation lies at 28° from c and the last at 41° from c, 69° apart.", "Up to 9 eV, the mean ε₂, smoothed by 0.1 eV, has peaks of 1.1 at 2.2 eV, 0.46 at 2.8 eV, 1.3 at 3.5 eV and 3.0 at 6.7 eV.", "Light of 589 nm lies above the direct gap, so the index there is the real part of a complex one, which we haven't tested and which can change fast with the wavelength. The mean index doesn't rise from 656 nm to 486, where it is 1.82 and 1.70, so it has no Abbe number.", "Sunlight (AM1.5G) offers 22.0 mA/cm² above the band gap of 1.72 eV, of which a film 500 nm thick on a mirror, with no reflection at its front, absorbs 11.2 by direct transitions. With only the radiative loss of a perfect absorber with that gap, a film's efficiency would be 14.4%. That is as uncertain as the absorption near the edge.", "The shift exceeds the gap that it corrects, so the strength of the absorption near the edge is uncertain. Where that absorption is strong, the index is uncertain too, even at long wavelengths. In a magnet one shift for all transitions is crude, and those within an ion's own shell, which colour many such crystals, are missing. Local fields would lower the index and the absorption most for light polarised perpendicular to its chains.", "The remaining notes are on the crystal's structure and ground state.", "The magnetic order is undecided, since the lowest states are too close to rank with confidence.", "The gap depends on the order: in r²SCAN+rVV10 and on the same k-points, another state, with opposed spins and no net moment, has a gap that is 0.11 eV wider."]}, "run_times": {"this_property": ["HSE06 single point with band energies (12 atoms, 60 k-points, bands at 7 k-points, spin-polarised): 23 s on 16 vCPUs (AMD EPYC).", "r²SCAN+rVV10 single point with independent-particle optics (12 atoms, 320 k-points, 160-point k-mesh for the optics, 86 bands, k·p interpolation between the k-points, spin-polarised): 46 s on 16 vCPUs (Intel Xeon).", "r²SCAN+rVV10 single point with independent-particle optics (12 atoms, 320 k-points, 1 k-point for the optics, 20 empty bands, spin-polarised): 52 s on 16 vCPUs (Intel Xeon).", "Together these used 32 vCPU-minutes."]}}